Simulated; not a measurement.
{"formula": "Hg5At2", "space_group": "C2/m", "property": "electric field gradients and quadrupole couplings", "method": {"name": "r²SCAN+rVV10", "program": "dft", "known_error": "These runs use's own PAW data, which differ from the ground state's."}, "notes": ["The gradients are for atoms at rest. Vzz is the tensor's principal value of largest size. A coupling is the size of eQVzz/h, for the isotope's tabulated quadrupole moment Q (Stone, IAEA, INDC(NDS)-0833, 2021). A site's number counts its element's sites in the structure's order.", "Spin–orbit coupling is left out, which can move the gradients at and beside Hg and At. In our tests it moved some heavy elements' by next to nothing, and Bi's in Bi₂Se₃ by over half.", "The remaining notes are on the crystal's structure and ground state.", "Nearly all the compounds of At from which the hull is built are copies of like elements' compounds, so a missing competing phase is likelier than usual.", "Spin–orbit coupling, left out unless a result names it, is strong in At. In our r²SCAN tests it raised four astatides' formation energies by 0.2 eV per At atom, lowered KAtF₄'s by as much, and narrowed the astatides' gaps by up to 0.9 eV.", "The ground state's two gaps alone don't show whether spin–orbit coupling has inverted the bands.", "Without spin–orbit coupling, a narrow gap in r²SCAN+rVV10 of a compound of Sb, Te, Hg or Tl can be too wide as well as too narrow.", "With spin–orbit coupling a gap in r²SCAN+rVV10 is usually too narrow, unless the bands are inverted, so it needn't be nearer the real one than the gap without."], "structure": {"cell": {"a": 11.663, "b": 6.749, "c": 6.957, "beta": 124.8}, "sites": [["Hg", "2a", 0, 0, 0], ["Hg", "4e", 0.25, 0.25, 0], ["Hg", "4i", 0.1258, 0, 0.5405], ["At", "4i", 0.3962, 0, 0.6298]], "relaxed_in": "r²SCAN+rVV10", "starting_structure": "a guess, made by putting other elements into another crystal's structure, with its cell estimated from like compounds, by learned potentials and a fit to DFT's volumes"}, "values": {"sites": {"Hg1": {"Vzz_1e21_V_per_m2": -2.64, "asymmetry": 0.09, "Vzz_axis": "at 63° to its shortest bond (to Hg)", "isotope": "201Hg", "quadrupole_coupling_size_MHz": 24.7, "highest_NQR_line_MHz": 12.4}, "Hg2": {"Vzz_1e21_V_per_m2": -4.48, "asymmetry": 0.26, "Vzz_axis": "at 46° to its shortest bond (to Hg)", "isotope": "201Hg", "quadrupole_coupling_size_MHz": 41.9, "highest_NQR_line_MHz": 21.2}, "Hg3": {"Vzz_1e21_V_per_m2": -39.1, "asymmetry": 0.09, "Vzz_axis": "along its bonds to At and Hg", "isotope": "201Hg", "quadrupole_coupling_size_MHz": 366, "highest_NQR_line_MHz": 183}, "At": {"Vzz_1e21_V_per_m2": 107, "asymmetry": 0.25}}}, "ground_state": {"method": "r²SCAN+rVV10", "program": "dft", "energy_above_hull_meV_per_atom": 9, "magnetic_order": "none"}, "notes_on_the_results": {"notes": ["We haven't compared a gradient at Hg1, Hg2, Hg3 and At with measurement, so the known error doesn't cover it."]}, "run_times": {"this_property": ["r²SCAN+rVV10 single point with electric field gradients (7 atoms, 180 k-points): 54 s on 4 vCPUs (Intel Xeon)."]}}